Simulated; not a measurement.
{"formula": "CrRu4Ga3", "space_group": "I4/mmm", "property": "orbital make-up of the electronic states", "method": {"name": "r²SCAN, with Löwdin's projections of the states", "program": "our DFT code", "known_error": "In our tests on 61 crystals, our DFT code and VASP agreed within 0.05 eV on a centre and 1 point on a share nine times in ten, but another choice of orbitals often changes a share by 10 to 60% of itself, and typically moves a centre by 0.1 eV, or by 0.3 for an early metal's d and 0.7 for a metal's p."}, "notes": ["Our DFT code projects the states on free atoms' orbitals, made orthogonal by Löwdin's method, and our own script averages over energy, so counts and shares are approximate.", "A shell's centre is the mean energy of the middle 80% of its filled states, over all its element's atoms, and its marks are the means around their 10% and 90% points. Its count includes its share of the bonds, so a formally empty shell has one too.", "Energies are from the Fermi level, and states are counted down to −12 eV, or −17 for Cr 3d, Ga 4s and Ga 4p. A shell may have gaps between its marks, so its centre is a mean and needn't be a level. Weight in a distant band can pull a mark far out, and the centre too.", "Densities of states are of both spins, and are converged to about 5%, except beside narrow peaks and in dips. Those at the Fermi level are averaged over about 0.1 eV, so beside a steep edge they take in its tail.", "The rest of the states lies in shells that aren't named, such as most elements' outer s, or in no orbital, as between the atoms. Most metals' empty p shells aren't projected on, so their neighbours' counts and shares take in part of that weight.", "The remaining notes are on the crystal's structure and ground state.", "r²SCAN puts the magnetic metals Cr, Fe and Co too low in energy beside many of their compounds, so one that has been made can seem unstable, most of all where that element is among its competing phases.", "r²SCAN can give a metal moments that are too large, or that the real one lacks, and can choose the wrong order."], "values": {"filled_shells": {"Cr 3d": {"electrons_per_atom": 4.8, "centre_eV": -1.89, "lower_mark_eV": -4.2, "upper_mark_eV": -0.2}, "Ru 4d": {"electrons_per_atom": 7.4, "centre_eV": -2.22, "lower_mark_eV": -4.8, "upper_mark_eV": -0.5}, "Ga 4s": {"electrons_per_atom": 1.0, "centre_eV": -7.35, "lower_mark_eV": -9.4, "upper_mark_eV": -3.4}, "Ga 4p": {"electrons_per_atom": 2.1, "centre_eV": -3.76, "lower_mark_eV": -7.3, "upper_mark_eV": -1.1}}, "states_at_the_fermi_level_per_eV_per_atom": 0.82, "mean_states_per_eV_per_atom_in_ranges_from_the_fermi_level": {"−1.5 to 0 eV": 1.22, "−0.3 to 0 eV": 1.08, "0 to 0.3 eV": 0.62, "0 to 1.5 eV": 0.41}, "shares_at_the_fermi_level_percent": {"Ru 4d": 66, "Cr 3d": 19, "Ga 4p": 8, "Ga 4s": 2, "the rest": 5}, "states_at_the_fermi_level_per_eV_per_atom_of_its_element": {"Cr 3d": 1.26, "Ru 4d": 1.08, "Ga 4s": 0.039, "Ga 4p": 0.17}}, "structure": {"cell": {"a": 4.243, "c": 11.956}, "sites": [["Cr", "2a", 0, 0, 0], ["Ru", "8g", 0, 0.5, 0.1268], ["Ga", "2b", 0, 0, 0.5], ["Ga", "4e", 0, 0, 0.249]], "relaxed_in": "r²SCAN", "starting_structure": "a calculated one from the Alexandria database"}, "ground_state": {"method": "r²SCAN", "program": "our DFT code", "energy_above_hull_meV_per_atom": 2, "magnetic_order": "ferromagnetic"}, "notes_on_the_results": {"notes": ["Within 1.5 eV of the Fermi level the density of states, per eV and atom and averaged over about 0.1 eV, is highest (1.38) at −1.35 eV. Within 1.5 eV of the Fermi level it is lowest (0.15) at +0.80 eV."]}, "run_times": {"this_property": ["Our DFT code, r²SCAN single point with density of states (8 atoms, 9×9×9 k-mesh, 17×17×17 k-mesh for the density of states, spin-polarised): 43 s on 16 vCPUs (AMD EPYC)."]}}